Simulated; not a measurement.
{"formula": "SrNbF6", "space_group": "R-3m", "property": "magnetocrystalline anisotropy and orbital moments", "method": {"name": "r²SCAN with spin–orbit coupling", "program": "dft", "known_error": "Our tests hardly cover such a crystal, and so don't give its error."}, "notes": ["These values belong to the calculated collinear order, which may well not be the real one, and another order would have others.", "With 4d and 5d ions we have set three insulators against measurements, whose sizes are uncertain by a factor of two or three. For SrRu₂O₆ and NaOsO₃ r²SCAN gave the measured easy axis, but a smaller size, by up to about five times, or fifteen with canting left out. For (NH₄)₂ReF₆, with rubidium standing in for its ammonium, it gave about twice the size that a powder's susceptibility suggests, and the other sign.", "The finest k-mesh has 343 points, with a smearing of 0.05 eV.", "The anisotropy is for 0 K, and includes the dipolar energy.", "The remaining notes are on the crystal's structure and ground state.", "r²SCAN can choose the wrong magnetic order, or give one to a crystal that really has none."], "caution": "Some of these results are doubtful; see the notes after them.", "structure": {"cell": {"a": 6.337, "c": 14.621}, "sites": [["Sr", "3a", 0, 0, 0], ["Nb", "3b", 0, 0, 0.5], ["F", "18h", 0.1524, 0.8476, 0.5728]], "relaxed_in": "r²SCAN", "starting_structure": "a calculated one, made by putting other elements into a structure from the Materials Project or the Crystallography Open Database and relaxing it with the learned potential PET-OMat"}, "values": {"spin_magnetisation_T": 0.07}, "ground_state": {"method": "r²SCAN", "program": "dft", "energy_above_hull_meV_per_atom": 62, "magnetic_order": "ferromagnetic", "kind_of_order_is_decided_in_this_method": false}, "notes_on_the_results": {"notes": ["These values may be far off, even in sign, since it is an insulator whose Nb has 1 of one spin's d orbitals, and none of the other's, over 80% full.", "The anisotropy is from self-consistent runs with spin–orbit coupling, since second variation fails for it. In r²SCAN, without the coupling, the spin moments within atomic spheres are Nb 0.49 μB. Without spin–orbit coupling, and on a rough k-mesh, the gap is about 0.7 eV. With the coupling, the narrowest in the self-consistent runs is 0.69 eV.", "The spins come out lying in the plane at right angles to c. Along c they cost 0.53 meV per magnetic atom more, so K = −0.50 MJ/m³.", "No orbital moments are given, since they come from second variation, which fails for this crystal.", "The anisotropy field 2|K|/M would be 18.2 T, but no field, magnetic hardness or energy product is given as a value where μ₀M is under 0.2 T.", "The remaining notes are on the crystal's structure and ground state.", "The crystal's relaxation began in space group R-3 with 8 atoms in the primitive cell, and ended within 0.03 Å of the higher symmetry of space group R-3m.", "The magnetic order is undecided, since the lowest states are too close to rank with confidence.", "The gap depends on the order: in r²SCAN and on the same k-points, another state, with opposed spins and no net moment, has a gap that is 0.07 eV wider.", "Without a U, the gap in r²SCAN of a compound with moments on an open d shell can be several times too narrow."]}, "run_times": {"this_property": ["r²SCAN single point with force-theorem magnetic anisotropy, stopped by an error (8 atoms, 98 k-points, spin-polarised): 12 s on 16 vCPUs (AMD EPYC).", "r²SCAN single point (8 atoms, 98 k-points, spin-polarised): 14 s on 4 vCPUs (AMD EPYC).", "pymatgen, Ewald sums of magnetic dipoles: 1 s on 4 vCPUs (AMD EPYC).", "r²SCAN+SOC single point, 4 runs (8 atoms): from 17 s (98 k-points) to 1.7 min (7×7×7 k-mesh) on 16 vCPUs (AMD EPYC), summing to 3.2 min.", "Together these used 55 vCPU-minutes."]}}